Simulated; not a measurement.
{"formula": "Cu3PSe2S2", "space_group": "Pmn2_1", "property": "Raman spectrum", "method": {"name": "harmonic modes at Γ, from force constants, Born charges and Raman tensors by perturbation theory in r²SCAN, with Placzek's formula for a powder's areas at 532 nm and 300 K, off resonance", "program": "The DFT code, with our own scripts for the modes, their symmetries and their areas", "known_error": "In our tests on 40 insulators, half of 110 measured Raman lines were met within 1.4%, and nine in ten within 7%; the line of largest area was the one that is measured strongest in 8 of 10 crystals (whose spectra we took from memory), and no efficiency was set against a measured one."}, "notes": ["Strongest means of largest area. Widths aren't calculated, and a narrow line may stand taller.", "Only a few kinds of bond are examined in naming a mode's motion, so it may also stretch others.", "Copper's filled 3d levels lie too high in r²SCAN, which often makes the gap far too narrow, so the electrons' response may be several times too large.", "Stability away from Γ wasn't calculated.", "The remaining notes are on the crystal's structure and ground state.", "r²SCAN puts Cu's and Ag's filled d levels too high, so such a compound's gap is typically 0.6 to 1.1 eV too narrow, and can close."], "caution": "Some of these results are doubtful; see the notes after them.", "values": {"lines_allowed_by_symmetry": 45, "strongest_line_cm-1": 288, "strongest_line_percent_of_area": 37, "strongest_line_efficiency_1e-9_per_cm_per_sr": 29000, "total_efficiency_1e-9_per_cm_per_sr": 79000, "lines": [{"frequency_cm-1": 51, "symmetry": "A2", "area_percent_of_strongest": "<1", "kinetic_energy_and_motion": "Cu 56%, Se 43%"}, {"frequency_cm-1": 65, "symmetry": "A1", "area_percent_of_strongest": 1, "kinetic_energy_and_motion": "Cu 66%, Se 20%"}, {"frequency_cm-1": 66, "symmetry": "B2", "area_percent_of_strongest": 1, "kinetic_energy_and_motion": "Cu 71%, Se 26%"}, {"frequency_cm-1": 67, "symmetry": "A1", "area_percent_of_strongest": 4, "kinetic_energy_and_motion": "Cu 63%, Se 35%"}, {"frequency_cm-1": 68, "symmetry": "A2", "area_percent_of_strongest": "<1", "kinetic_energy_and_motion": "Cu 73%, S 20%"}, {"frequency_cm-1": 69, "symmetry": "B1", "area_percent_of_strongest": "<1", "kinetic_energy_and_motion": "Cu 75%"}, {"frequency_cm-1": 78, "symmetry": "B1", "area_percent_of_strongest": "<1", "kinetic_energy_and_motion": "Cu 75%, Se 16%"}, {"frequency_cm-1": 84, "symmetry": "A2", "area_percent_of_strongest": "<1", "kinetic_energy_and_motion": "Cu 78%, S 16%"}, {"frequency_cm-1": 93, "symmetry": "B2", "area_percent_of_strongest": 1, "kinetic_energy_and_motion": "Cu 63%, Se 32%"}, {"frequency_cm-1": 96, "symmetry": "A2", "area_percent_of_strongest": 5, "kinetic_energy_and_motion": "Cu 72%"}, {"frequency_cm-1": 99, "symmetry": "B2", "area_percent_of_strongest": "<1", "kinetic_energy_and_motion": "Cu 53%, Se 31%"}, {"frequency_cm-1": 105, "symmetry": "A1", "area_percent_of_strongest": 7, "kinetic_energy_and_motion": "Cu 62%, Se 23%"}, {"frequency_cm-1": 115, "symmetry": "B1", "area_percent_of_strongest": 2, "kinetic_energy_and_motion": "Cu 76%"}, {"frequency_cm-1": 118, "symmetry": "A1", "area_percent_of_strongest": 3, "kinetic_energy_and_motion": "Cu 79%, Se 15%"}, {"frequency_cm-1": 136, "symmetry": "B2", "area_percent_of_strongest": "<1", "kinetic_energy_and_motion": "Cu 92%"}, {"frequency_cm-1": 147, "symmetry": "A1", "area_percent_of_strongest": 6, "kinetic_energy_and_motion": "Cu 50%, Se 44%"}, {"frequency_cm-1": 152, "symmetry": "B2", "area_percent_of_strongest": "<1", "kinetic_energy_and_motion": "Cu 53%, Se 40%"}, {"frequency_cm-1": 161, "symmetry": "B1", "area_percent_of_strongest": 1, "kinetic_energy_and_motion": "Cu 63%, S 15%"}, {"frequency_cm-1": 161, "symmetry": "A2", "area_percent_of_strongest": "<1", "kinetic_energy_and_motion": "S 38%, Cu 24%, P 22%"}, {"frequency_cm-1": 165, "symmetry": "B2", "area_percent_of_strongest": "<1", "kinetic_energy_and_motion": "Cu 50%, Se 44%"}, {"frequency_cm-1": 172, "symmetry": "A1", "area_percent_of_strongest": 8, "kinetic_energy_and_motion": "Cu 52%, Se 42%"}, {"frequency_cm-1": 173, "symmetry": "A2", "area_percent_of_strongest": 9, "kinetic_energy_and_motion": "Se 51%, Cu 44%"}, {"frequency_cm-1": 181, "symmetry": "A1", "area_percent_of_strongest": 4, "kinetic_energy_and_motion": "Se 68%, Cu 31%"}, {"frequency_cm-1": 183, "symmetry": "B2", "area_percent_of_strongest": "<1", "kinetic_energy_and_motion": "Se 71%, Cu 28%"}, {"frequency_cm-1": 188, "symmetry": "B1", "area_percent_of_strongest": 1, "kinetic_energy_and_motion": "Se 46%, Cu 24%, S 21%"}, {"frequency_cm-1": 201, "symmetry": "A1", "area_percent_of_strongest": 10, "kinetic_energy_and_motion": "Se 69%, Cu 30%"}, {"frequency_cm-1": 202, "symmetry": "A2", "area_percent_of_strongest": "<1", "kinetic_energy_and_motion": "Se 63%, Cu 24%"}, {"frequency_cm-1": 203, "symmetry": "B1", "area_percent_of_strongest": 3, "kinetic_energy_and_motion": "Se 72%, Cu 19%"}, {"frequency_cm-1": 204, "symmetry": "B2", "area_percent_of_strongest": 3, "kinetic_energy_and_motion": "Se 72%, Cu 28%"}, {"frequency_cm-1": 268, "symmetry": "A2", "area_percent_of_strongest": 5, "kinetic_energy_and_motion": "S 78%"}, {"frequency_cm-1": 268, "symmetry": "A1", "area_percent_of_strongest": 49, "kinetic_energy_and_motion": "S 63%, Se 20%"}, {"frequency_cm-1": 269, "symmetry": "B1", "area_percent_of_strongest": 2, "kinetic_energy_and_motion": "S 83%"}, {"frequency_cm-1": 270, "symmetry": "B2", "area_percent_of_strongest": "<1", "kinetic_energy_and_motion": "S 57%, Se 22%, P 18%"}, {"frequency_cm-1": 286, "symmetry": "B2", "area_percent_of_strongest": "<1", "kinetic_energy_and_motion": "S 90%"}, {"frequency_cm-1": 288, "symmetry": "A1", "area_percent_of_strongest": 100, "kinetic_energy_and_motion": "S 81%"}, {"frequency_cm-1": 295, "symmetry": "A1", "area_percent_of_strongest": 18, "kinetic_energy_and_motion": "S 79%"}, {"frequency_cm-1": 296, "symmetry": "A2", "area_percent_of_strongest": 6, "kinetic_energy_and_motion": "S 84%"}, {"frequency_cm-1": 306, "symmetry": "B1", "area_percent_of_strongest": 3, "kinetic_energy_and_motion": "S 87%"}, {"frequency_cm-1": 306, "symmetry": "B2", "area_percent_of_strongest": "<1", "kinetic_energy_and_motion": "S 80%"}, {"frequency_cm-1": 372, "symmetry": "A1", "area_percent_of_strongest": "<1", "kinetic_energy_and_motion": "P 84%; stretches P–Se"}, {"frequency_cm-1": 403, "symmetry": "B2", "area_percent_of_strongest": "<1", "kinetic_energy_and_motion": "P 82%; stretches P–Se"}, {"frequency_cm-1": 414, "symmetry": "B1", "area_percent_of_strongest": 2, "kinetic_energy_and_motion": "P 61%, S 39%; stretches P–S"}, {"frequency_cm-1": 418, "symmetry": "A1", "area_percent_of_strongest": 6, "kinetic_energy_and_motion": "P 60%, S 37%; stretches P–S"}, {"frequency_cm-1": 425, "symmetry": "A2", "area_percent_of_strongest": 1, "kinetic_energy_and_motion": "P 61%, S 39%; stretches P–S"}, {"frequency_cm-1": 427, "symmetry": "B2", "area_percent_of_strongest": "<1", "kinetic_energy_and_motion": "P 63%, S 34%; stretches P–S and P–Se"}], "optical_modes_by_where_symmetry_allows_them": {"Raman": "10A2", "Raman and infrared": "13A1 + 9B1 + 13B2"}, "mean_electronic_permittivity": 10.19}, "structure": {"cell": {"a": 7.371, "b": 6.509, "c": 6.238}, "sites": [["Cu", "2a", 0, 0.1721, 0], ["Cu", "4b", 0.2476, 0.3406, 0.4621], ["P", "2a", 0, 0.8188, 0.492], ["Se", "2a", 0, 0.1435, 0.6127], ["Se", "2a", 0, 0.8241, 0.1311], ["S", "4b", 0.2348, 0.6623, 0.6016]], "relaxed_in": "r²SCAN", "starting_structure": "a calculated one from the Materials Project"}, "ground_state": {"method": "r²SCAN", "program": "dft", "energy_above_hull_meV_per_atom": 19, "magnetic_order": "none"}, "notes_on_the_results": {"notes": ["In the vibration at 288 cm⁻¹, with the largest move of an atom taken as 0.1 Å, the first-order changes of length include +0.04 Å for P–S (2.12 Å long), +0.04 to +0.05 Å for P–Se (2.24 to 2.25 Å long) and −0.10 to +0.02 Å for Cu–S (2.25 to 2.32 Å long, and changing most at 2.32).", "With a least direct gap of only 0.81 eV in r²SCAN, the Raman strengths are rough, and in our test a gap of 1.2 eV gave ZnO the wrong strongest line. They grow fast as a gap narrows, so any error in the gap shows in them, and a laser of 2.33 eV that is near the real gap, or above it, gives other strengths, by resonance.", "Polar modes are given at their transverse frequencies, with only the Raman area that is scattered within about 15 cm⁻¹ of those. Their longitudinal and oblique waves scatter at other frequencies, up to 434 cm⁻¹, and are left out of the lines, the total and the shares."]}, "run_times": {"this_property": ["r²SCAN DFPT Γ-point phonons, permittivity and Born charges with their ground state (16 atoms, 96 k-points, 504-point k-mesh for the density and further k-points of its own for the field's response): 4.5 min on 16 vCPUs (AMD EPYC).", "r²SCAN DFPT Raman tensors and χ⁽²⁾ with their ground state (16 atoms, 48 k-points, 900-point k-mesh for the density and further k-points of its own for the field's response): 24 min on 16 vCPUs (AMD EPYC).", "Together these used 7.6 vCPU-hours."]}}